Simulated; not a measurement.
{"formula": "BeSiSb2", "space_group": "I-42d", "property": "Seebeck coefficient against doping and temperature", "of": {"carriers": "electrons"}, "method": {"name": "Boltzmann equation at a constant relaxation time, on HSE06's bands with spin–orbit coupling, as our own script fitted them to its levels and r²SCAN's", "program": "The DFT code and BoltzTraP2 26.3.1", "known_error": "In our tests on 16 doped crystals with gaps under 1 eV in r²SCAN, it missed 66 measured coefficients by 20 μV/K in the median, and nine in ten by under 70."}, "notes": ["BoltzTraP2 interpolated the bands from 220 k-points that symmetry leaves distinct, and misses further points near the edges by about 1 meV.", "Each mass is that of one parabolic band with as many electrons and the same conductivity or Seebeck coefficient. Those are of the electrons alone, and count the undoped crystal's own among them.", "The values without an axis are for grains of all orientations side by side.", "While one sign of carrier conducts, the coefficient depends on how the relaxation time changes with energy, and not on its length. The second set of values has scattering in proportion to the density of states, which in doped crystals missed measurements by more, nearly always falling short, and sometimes had the wrong sign.", "Doping only moves the Fermi level in the static crystal's bands, which is crude at 10²¹ per cm³. Phonon drag and polarons are left out, and whether the crystal can be so doped or so heated isn't calculated.", "The remaining notes are on the crystal's structure and ground state.", "Without spin–orbit coupling, a narrow gap in r²SCAN+rVV10 of a compound of Sb, Te, Hg or Tl can be too wide as well as too narrow.", "With spin–orbit coupling a gap in r²SCAN+rVV10 is usually too narrow, so it needn't be nearer the real one than the gap without."], "caution": "Some of these results are doubtful; see the notes after them.", "structure": {"cell": {"a": 5.795, "c": 11.588}, "sites": [["Be", "4a", 0, 0, 0], ["Si", "4b", 0, 0, 0.5], ["Sb", "8d", 0.2283, 0.25, 0.125]], "relaxed_in": "r²SCAN+rVV10", "starting_structure": "a calculated one from the Alexandria database"}, "values": {"net_doping_per_cm3": [1e+18, 1e+19, 1e+20, 1e+21], "seebeck_coefficient_microvolt_per_K": {"300 K": [-416, -226, -86, -33], "600 K": [-524, -331, -161, -68], "900 K": [-334, -398, -222, -104]}, "seebeck_coefficient_with_scattering_by_density_of_states_microvolt_per_K": {"300 K": [-353, -169, -41, -8], "600 K": [-448, -256, -91, -20], "900 K": [-205, -309, -136, -34]}, "seebeck_coefficient_by_axis_microvolt_per_K": {"a": {"300 K": [-414, -224, -85, -33], "600 K": [-521, -328, -159, -69], "900 K": [-352, -396, -220, -104]}, "c": {"300 K": [-420, -233, -92, -32], "600 K": [-533, -340, -168, -67], "900 K": [-286, -404, -227, -102]}}, "conductivity_over_relaxation_time_1e18_per_ohm_m_s": {"300 K": [0.075, 0.73, 6.6, 53], "600 K": [0.068, 0.67, 6.3, 53], "900 K": [0.095, 0.63, 6.0, 52]}, "conductivity_over_relaxation_time_by_axis_1e18_per_ohm_m_s": {"a": {"300 K": [0.086, 0.84, 7.4, 58], "600 K": [0.077, 0.76, 7.1, 58], "900 K": [0.1, 0.7, 6.7, 57]}, "c": {"300 K": [0.052, 0.51, 5.1, 44], "600 K": [0.05, 0.5, 4.9, 43], "900 K": [0.077, 0.49, 4.8, 43]}}, "undoped_seebeck_coefficient_microvolt_per_K": {"600 K": 113, "900 K": 78}, "undoped_seebeck_coefficient_with_scattering_by_density_of_states_microvolt_per_K": {"600 K": 222, "900 K": 167}, "undoped_seebeck_coefficient_by_axis_microvolt_per_K": {"a": {"600 K": 67, "900 K": 47}, "c": {"600 K": 224, "900 K": 150}}, "undoped_conductivity_over_relaxation_time_1e18_per_ohm_m_s": {"600 K": 0.0037, "900 K": 0.076}, "undoped_conductivity_over_relaxation_time_by_axis_1e18_per_ohm_m_s": {"a": {"600 K": 0.004, "900 K": 0.08}, "c": {"600 K": 0.0033, "900 K": 0.068}}, "undoped_carriers_of_each_sign_per_cm3": {"600 K": 2.3e+16, "900 K": 5.1e+17}, "fermi_level_above_the_conduction_band_bottom_eV": {"300 K": [-0.06, 0.01, 0.13, 0.42], "600 K": [-0.18, -0.06, 0.1, 0.41], "900 K": [-0.31, -0.15, 0.06, 0.39]}, "conductivity_mass_in_electron_masses": {"300 K": [0.38, 0.39, 0.42, 0.53], "600 K": [0.41, 0.42, 0.44, 0.53], "900 K": [0.45, 0.45, 0.47, 0.54]}, "seebeck_mass_in_electron_masses": {"300 K": [0.55, 0.56, 0.65, 1.1], "600 K": [0.64, 0.65, 0.73, 1.2], "900 K": [0.76, 0.76, 0.83, 1.3]}, "highest_power_factor_over_relaxation_time_1e10_W_per_m_K2_s": {"300 K": 5.9, "600 K": 25, "900 K": 57}, "doping_at_that_power_factor_per_cm3": {"300 K": 6e+20, "600 K": 1e+21, "900 K": 1e+21}, "seebeck_coefficient_at_that_power_factor_microvolt_per_K": {"300 K": -42, "600 K": -68, "900 K": -104}, "with_a_coefficient_of_at_least_100_microvolt_per_K": {"highest_power_factor_over_relaxation_time_1e10_W_per_m_K2_s": {"300 K": 5.0, "600 K": 21}, "doping_at_that_power_factor_per_cm3": {"300 K": 7e+19, "600 K": 4e+20}, "seebeck_coefficient_at_that_power_factor_microvolt_per_K": {"300 K": -101, "600 K": -100}}, "gap_of_these_bands_eV": 0.73}, "ground_state": {"method": "r²SCAN+rVV10", "program": "dft", "energy_above_hull_meV_per_atom": 39, "magnetic_order": "none"}, "notes_on_the_results": {"notes": ["The bands are r²SCAN's, corrected by a fit to HSE06's own levels at 46 k-points. Near the edges the fit misses a point that is left out of it by about 2 meV, on average.", "The bands have a gap of 0.73 eV, against a gap of 0.43 eV in r²SCAN with spin–orbit coupling.", "Within 0.3 eV of their bottom, the conduction bands have minima at a point near k = (0, 0, 0.92) (2 valleys, in one spin–orbit branch) and at a point near k = (0, 0, 0.92) (one valley, in one spin–orbit branch). Here k is in the reciprocal axes of the conventional cell. Valleys with a barrier of under 15 meV between them count as one. Where the coupling parts the spins, a valley that is named for a point may lie beside it.", "The undoped crystal's own electrons and holes change the coefficient by 10 μV/K or more up to 10¹⁸ per cm³ at 900 K, and the second set's often at heavier doping and lower temperature too. Those values hang on the gap, and on giving electrons and holes the same relaxation time.", "The undoped values hang on the gap, and the coefficient above all on the assumption that electrons and holes have the same relaxation time. At 600 K they hold only for a perfect crystal, since a real one's defects can outnumber so few carriers. At 300 K the gap is too wide for the sums to give them.", "The highest power factor is sought among the dopings of 10¹⁷ to 10²¹ per cm³ that give the coefficient the carriers' own sign, and leave the Fermi level within 0.5 eV of the gap. At 600 and 900 K it is still rising at one of those limits. At 300 and 600 K its coefficient is under 100 μV/K in size, so the carriers' own conduction of heat would leave a poor thermoelectric."]}, "run_times": {"this_property": ["r²SCAN single point, 2 runs (8 atoms): 6 s (75 k-points) and 8 s (200 k-points) on 4 vCPUs (AMD EPYC).", "r²SCAN single point with band energies, 3 runs (8 atoms, 147 k-points): from 8 s (bands at 6 k-points) to 13 s (bands at 70 k-points) on 4 vCPUs (AMD EPYC), summing to 29 s.", "r²SCAN+SOC single point with band energies, 6 runs (8 atoms, 5×5×5 k-mesh): from 8 s (bands at 22 k-points) to 29 s (bands at 94 k-points) on 16 vCPUs, summing to 83 s.", "r²SCAN+SOC single point with band energies (8 atoms, 5×5×5 k-mesh, bands at 5 k-points): 13 s on 4 vCPUs (Intel Xeon 6975P-C).", "Gaussian-process model of a hybrid's correction to the bands, 3 runs: 1 s each on 4 vCPUs (Intel Xeon), summing to 3 s.", "HSE06+SOC single point with band energies, 2 runs (8 atoms, 32 k-points, light settings): 90 s (bands at 17 k-points) and 99 s (bands at 21 k-points) on 16 vCPUs (AMD EPYC).", "BoltzTraP2, band interpolation and Boltzmann transport (8 atoms, 16 bands, 220 irreducible k-points): 9 s on 4 vCPUs (Intel Xeon).", "BoltzTraP2, band interpolation and search for valleys (8 atoms, 16 bands, 220 irreducible k-points): 8 s on 4 vCPUs (Intel Xeon).", "Together these used 78 vCPU-minutes."]}}